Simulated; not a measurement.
{"formula": "Ti2Cu2GeSiAs2", "space_group": "P-4m2", "property": "plasma frequency and Fermi velocity", "method": {"name": "r²SCAN", "program": "The DFT code and BoltzTraP2 26.3.1", "known_error": "In our tests on 28 metals, its plasma frequencies missed the measured ones by 13% in the median and were mostly too high, most of all in the magnets Fe and FeSn, at 1.7 and 2.6 times the measured."}, "notes": ["BoltzTraP2 interpolated the bands from 2717 irreducible k-points. The sums over the Fermi surface are at 300 K, without spin–orbit coupling. The plasma frequency is Drude's, unscreened. All electrons are taken to have one mean free path λ, which isn't calculated. Correlations that make electrons heavier are left out."], "structure": {"cell": {"a": 3.566, "c": 9.344}, "sites": [["Ti", "2g", 0, 0.5, 0.282], ["Cu", "1a", 0, 0, 0], ["Cu", "1b", 0.5, 0.5, 0], ["Ge", "1c", 0.5, 0.5, 0.5], ["Si", "1d", 0, 0, 0.5], ["As", "2g", 0, 0.5, 0.8129]], "relaxed_in": "r²SCAN", "starting_structure": "a calculated one from the Open Quantum Materials Database"}, "values": {"plasma_frequency_eV": 3.06, "rms_fermi_velocity_1e5_m_per_s": 4.92, "resistivity_times_mean_free_path_1e-16_ohm_m2": 26.8, "lowest_plasma_frequency_eV": 1.97, "highest_plasma_frequency_eV": 3.48, "resistivity_times_mean_free_path_along_best_axis_1e-16_ohm_m2": 21.8, "resistivity_times_mean_free_path_along_worst_axis_1e-16_ohm_m2": 49.3}, "ground_state": {"method": "r²SCAN", "program": "dft", "energy_above_hull_meV_per_atom": 75, "magnetic_order": "none"}, "notes_on_the_results": {"notes": ["The plasma frequency is 3.48 eV in the ab plane and 1.97 along c, with a root mean square of 3.06. On their own k-mesh, these sums have 0.22 states per eV and atom at the Fermi level.", "The resistivity times λ is 21.8 × 10⁻¹⁶ Ω m² in the ab plane and 49.3 along c, with a harmonic mean of 26.8."]}, "run_times": {"this_property": ["r²SCAN single point with band energies, 2 runs (8 atoms, 384 k-points): 19 s (bands at 72 k-points) and 20 s (bands at 165 k-points) on 4 vCPUs (AMD EPYC).", "r²SCAN single point with band energies, 8 runs (8 atoms, 384 k-points): from 10 s (bands at 320 k-points) to 26 s (bands at 1,358 k-points) on 16 vCPUs (AMD EPYC), summing to 2.2 min.", "BoltzTraP2, band interpolation and Boltzmann transport, 5 runs (8 atoms, 4 bands): from 3 s (72 irreducible k-points) to 57 s (2,717 irreducible k-points) on 4 vCPUs (AMD EPYC), summing to 75 s.", "Together these used 42 vCPU-minutes."]}}